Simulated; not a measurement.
{"formula": "Ba2NiPaO6", "space_group": "Fm-3m", "property": "magnetic ordering temperature, exchange couplings and magnons", "method": {"name": "r²SCAN linear response, with a classical Monte Carlo", "program": "The DFT code and UppASD 6.0.2"}, "notes": ["The spins are turned slightly, with all the electrons free to relax, and the energy is mapped on E = −Σ J e·e over pairs of unit vectors, so a positive J favours parallel spins.", "The response leaves out the U with which the crystal was relaxed.", "The Curie–Weiss temperature is much rougher than an ordering temperature, and can have the wrong sign where couplings compete.", "A coupling's neighbours are the number of such pairs that an atom of its first site has, on average.", "The values leave out spin–orbit coupling.", "The remaining notes are on the crystal's structure and ground state.", "Few compounds of Pa have been made, so a missing competing phase is likelier than usual.", "r²SCAN+U can choose the wrong magnetic order, or give one to a crystal that really has none."], "caution": "Some of these results are doubtful; see the notes after them.", "structure": {"cell": {"a": 8.342}, "sites": [["Ba", "8c", 0.25, 0.25, 0.25], ["Ni", "4a", 0, 0, 0], ["Pa", "4b", 0.5, 0.5, 0.5], ["O", "24e", 0.2429, 0, 0]], "relaxed_in": "r²SCAN+U (U = 2.4 eV on Ni)", "starting_structure": "a calculated one from the Alexandria database"}, "values": {"curie_temperature_K": 295, "mean_field_temperature_K": 377, "curie_weiss_temperature_K": 377, "model_keeps_the_order": true, "magnon_bandwidth_meV": 395, "spin_wave_stiffness_meV_Å2": 2120, "exchange_stiffness_pJ_per_m": 5.8, "mean_spins_with_what_they_induce_μB": {"Ni": 1.0}, "chief_couplings": [{"pair": "Ni–Ni", "distance_Å": 5.9, "neighbours": 12, "J_meV": 0.49}, {"pair": "Ni–Ni", "distance_Å": 8.34, "neighbours": 6, "J_meV": 16.0}, {"pair": "Ni–Ni", "distance_Å": 11.8, "neighbours": 12, "J_meV": -0.35}]}, "ground_state": {"method": "r²SCAN+U", "program": "dft", "energy_above_hull_meV_per_atom": 20, "magnetic_order": "ferromagnetic"}, "notes_on_the_results": {"notes": ["An oxide or a halide without a gap is often a false metal, whose couplings can be far from the real crystal's.", "In this calculation it is a metal.", "All of one atom's couplings add up to: Ni +97.5 meV. The model fades them out between 12 and 24 Å, and each sum is of the faded ones, though the chief couplings are given whole.", "In the model this order is stable against every small turn, so no spiral, canting or other order lies lower.", "Moments this small change their size as they turn, which the model leaves out, so the temperatures may be wrong by a factor of two or more.", "The magnons are from linear spin-wave theory without anisotropy. The higher magnons would be broadened by the electrons' spin flips. The model holds these small moments at a fixed size, so its magnons may be far off.", "The response is on a k-mesh of 729 points, with a smearing of 0.1 eV.", "A metal's distant couplings converge slowly. In our test on 142 metals of up to 16 atoms, by the force theorem, a k-mesh 1.5 times as fine, with the couplings faded out by 36 Å, changed the mean-field temperature by a median 1%. It changed those stiffnesses and magnon speeds that we would give as values by a median 3%, and one in ten by over 14%, and it reversed the order's stability against small turns in 9 of the metals.", "The remaining notes are on the crystal's structure and ground state.", "The crystal comes out as a metal with its U, which suits insulators: a U favours moments, and an order of charges or orbitals that would open a gap can be missed."]}, "run_times": {"this_property": ["r²SCAN single point (10 atoms, 5×5×5 k-mesh, spin-polarised, light settings): 12 s on 4 vCPUs (Intel Xeon).", "r²SCAN single point with exchange couplings (10 atoms, 9×9×9 k-mesh, spin-polarised): 4.5 min on 4 vCPUs (Intel Xeon).", "UppASD, classical Heisenberg Monte Carlo temperature scan with the model's ground state and spin waves (1 spin and 190 couplings per cell, supercells of some thousands of spins): 2.7 min on 2 vCPUs (Intel Xeon).", "Together these used 24 vCPU-minutes."]}}